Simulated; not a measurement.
{"formula": "TiMoGa", "space_group": "I4/mmm", "property": "orbital make-up of the electronic states", "method": {"name": "r²SCAN, with Löwdin's projections of the states", "program": "our DFT code", "known_error": "In our tests on 61 crystals, our DFT code and VASP agreed within 0.05 eV on a centre and 1 point on a share nine times in ten, but another choice of orbitals often changes a share by 10 to 60% of itself, and typically moves a centre by 0.1 eV, or by 0.3 for an early metal's d and 0.7 for a metal's p."}, "notes": ["Our DFT code projects the states on free atoms' orbitals, made orthogonal by Löwdin's method, and our own script averages over energy, so counts and shares are approximate.", "A shell's centre is the mean energy of the middle 80% of its filled states, over all its element's atoms, and its marks are the means around their 10% and 90% points. Its count includes its share of the bonds, so a formally empty shell has one too.", "Energies are from the Fermi level, and states are counted down to −17 eV. A shell may have gaps between its marks, so its centre is a mean and needn't be a level. Weight in a distant band can pull a mark far out, and the centre too.", "Densities of states are of both spins, and are converged to about 5%, except beside narrow peaks and in dips. Those at the Fermi level are averaged over about 0.1 eV, so beside a steep edge they take in its tail.", "The rest of the states lies in shells that aren't named, such as most elements' outer s, or in no orbital, as between the atoms. Most metals' empty p shells aren't projected on, so their neighbours' counts and shares take in part of that weight."], "values": {"filled_shells": {"Ti 3d": {"electrons_per_atom": 2.8, "centre_eV": -1.37, "lower_mark_eV": -4.1, "upper_mark_eV": -0.3}, "Mo 4d": {"electrons_per_atom": 5.3, "centre_eV": -2.6, "lower_mark_eV": -4.9, "upper_mark_eV": -0.8}, "Ga 4s": {"electrons_per_atom": 1.2, "centre_eV": -6.82, "lower_mark_eV": -8.2, "upper_mark_eV": -2.9}, "Ga 4p": {"electrons_per_atom": 2.5, "centre_eV": -2.53, "lower_mark_eV": -5.0, "upper_mark_eV": -0.9}}, "states_at_the_fermi_level_per_eV_per_atom": 0.52, "mean_states_per_eV_per_atom_in_ranges_from_the_fermi_level": {"−1.5 to 0 eV": 0.75, "−0.3 to 0 eV": 0.64, "0 to 0.3 eV": 0.44, "0 to 1.5 eV": 0.8}, "shares_at_the_fermi_level_percent": {"Ti 3d": 56, "Mo 4d": 28, "Ga 4p": 11, "Ga 4s": 1, "the rest": 5}, "states_at_the_fermi_level_per_eV_per_atom_of_its_element": {"Ti 3d": 0.87, "Mo 4d": 0.43, "Ga 4s": 0.011, "Ga 4p": 0.17}}, "structure": {"cell": {"a": 3.699, "c": 14.096}, "sites": [["Ti", "4e", 0, 0, 0.1716], ["Mo", "4c", 0, 0.5, 0], ["Ga", "4e", 0, 0, 0.3582]], "relaxed_in": "r²SCAN", "starting_structure": "a calculated one from the Alexandria database"}, "ground_state": {"method": "r²SCAN", "program": "our DFT code", "energy_above_hull_meV_per_atom": 79, "magnetic_order": "none"}, "notes_on_the_results": {"notes": ["Within 1.5 eV of the Fermi level the density of states, per eV and atom and averaged over about 0.1 eV, is highest (1.66) at the upper end of that range. Within 1.5 eV of the Fermi level it is lowest (0.35) at +0.35 eV.", "The remaining notes are on the crystal's structure and ground state.", "Another structure of this formula, one from our own calculations in space group P6_3/mmc, lies 66 meV per atom below the crystal."]}, "run_times": {"this_property": ["Our DFT code, r²SCAN single point with density of states (6 atoms, 10×10×10 k-mesh, 18×18×18 k-mesh for the density of states): 12 s on 16 vCPUs (AMD EPYC)."]}}